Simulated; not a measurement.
{"formula": "IrPt", "space_group": "P4/nmm", "property": "optical response and colour of a metal", "method": {"name": "r²SCAN", "program": "dft", "known_error": "In our tests on 21 metals, its reflectance near 633 nm missed the measured one by 4 percentage points in the median, but by 19 to 28 in copper, TiN and AuAl₂, and in an earlier test by 38 in VN."}, "notes": ["The spectrum is that of independent particles, without local fields or spin–orbit coupling. The free electrons' damping isn't calculated, but taken as 0.1 eV. The transitions between bands are smeared by 0.1 eV, and their lifetimes, which would smooth peaks and dips, are left out.", "A reflectance is a flat surface's at normal incidence, and the colour is that of its mirror reflection in daylight. They and ε are means over polarisations. The film is free-standing and has that mean ε, and the sunlight is AM1.5G. The sphere is far smaller than the wavelength, and a value for a range is a mean over photon energy.", "The lowest plasmon is taken as the first energy at which ε₁ rises through zero with an ε₂ under 2, or under 5 if that zero is sharp."], "structure": {"origin_choice": 2, "cell": {"a": 2.744, "c": 7.844}, "sites": [["Ir", "2c", 0.25, 0.25, 0.1151], ["Pt", "2c", 0.25, 0.25, 0.6329]], "relaxed_in": "r²SCAN", "starting_structure": "a calculated one from the Alexandria database"}, "values": {"unscreened_plasma_energy_of_free_electrons_eV": 7.59, "least_unscreened_plasma_energy_over_polarisations_eV": 6.65, "polarisation_of_plasmon_and_onset": "across c", "lowest_plasmon_eV": null, "interband_onset_eV": null, "reflectance_percent": {"450 nm": 74, "550 nm": 76, "633 nm": 78, "650 nm": 79}, "permittivity_at_633_nm": {"ε1": -28, "ε2": 28}, "interband_ε2": {"0.5 eV": 210, "0.75 eV": 123, "1 eV": 91, "1.25 eV": 65, "1.5 eV": 42, "2 eV": 27, "3 eV": 14, "5 eV": 5.3}, "plasmonic_quality_−ε1/ε2_at_633_nm": 0.98, "colour_CIELAB": {"L*": 90, "a*": 0, "b*": 2, "C*": 2}, "sunlight_absorbed_by_an_opaque_piece_percent": 19, "daylight_through_a_10_nm_film_percent": 12, "width_of_hyperbolic_range_eV": 0.0, "absorption_of_a_small_sphere_in_water_um2_per_um3": {"400 to 700 nm": 8.1, "700 to 1350 nm": 1.5}, "mean_interband_ε2_from_800_to_2500_nm": 98}, "ground_state": {"method": "r²SCAN", "program": "dft", "energy_above_hull_meV_per_atom": 15, "magnetic_order": "none"}, "notes_on_the_results": {"notes": ["The free electrons' plasma energy is 7.59 eV (8.0 across c and 6.7 along c). The plasmon is given for light polarised across c, where the crystal conducts best. That polarisation's ε₁ first rises through zero at 7.10 eV, but with an ε₂ of 3.2 that is too damped to count as a plasmon. With such a loss a zero counts only if its width is under a fifth of its energy, and this one's width is 2.48 eV. That polarisation has no plasmon up to 24 eV.", "For light polarised across c, the ε₂ of the transitions between bands is already over 1 at 0.3 eV, the lowest energy that is looked at, so no onset is given.", "The absorption of a small sphere of it in water has no strong, clear peak between 0.5 and 5 eV, but rises to 79 μm² per μm³ by 5 eV. The sphere's plasmon needs ε₁ near −3.5 and a small ε₂.", "From 7.10 eV to 7.24 eV, ε₁ is negative for one polarisation and positive for another. But to count as hyperbolic it has to be larger in size than ε₂ in both, and no such range is 0.05 eV wide. Within that stretch it comes nearest at 7.17 eV, where ε is 0.19 + 3.2i across c and −0.16 + 3.1i along c."]}, "run_times": {"this_property": ["r²SCAN single point with independent-particle optics (4 atoms, 968 k-points, 484-point k-mesh for the optics, 76 bands, k·p interpolation between the k-points): 55 s on 4 vCPUs (AMD EPYC)."]}}